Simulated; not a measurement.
{"formula": "Na3Sc3RuO8", "space_group": "R-3m", "property": "Mössbauer parameters", "of": {"nucleus": "99Ru"}, "method": {"name": "r²SCAN", "program": "dft", "known_error": "In our tests its isomer shifts missed 11 measured ones by 0.06 mm/s on average, of a range of 1.9."}, "notes": ["The parameters are for atoms at rest. Velocities are for the γ ray of 89.4 keV. The coupling is eQVzz, for the excited level's tabulated quadrupole moment Q of +231 mb (Stone, IAEA, INDC(NDS)-0833, 2021).", "The hyperfine field rests on the calculated magnetic order, leaves out its orbital and dipolar parts, which can be as large, and isn't given as a value. In our tests on two oxides, with parallel spins, it was 0.9 and 2.9 times the measured one.", "The isomer shift is against Ru metal, from the density at the nucleus by a straight line that is fitted to the measured shifts of 11 sites. Four of those are complex ions, which we calculated in salts of our own choice. We haven't compared this nucleus's calculated couplings with measured ones.", "The gradients are those of the magnetic state, whose order, uneven filling of the orbitals or slight distortion can give a site a gradient or an asymmetry that the structure's symmetry forbids.", "The gradient at Ru depends on how its open d shell is filled, which spin–orbit coupling, left out here, can change. In our tests on four salts of Fe with nearly degenerate d orbitals, the splittings were mostly 1.6 to 3 times too large.", "Where the asymmetry is near 1, the signs and Vzz's axis say little.", "The remaining notes are on the crystal's structure and ground state.", "r²SCAN can choose the wrong magnetic order, or give one to a crystal that really has none."], "caution": "The crystal's structure or ground state is in some doubt; see the notes after the results.", "values": {"sites": {"Ru": {"isomer_shift_mm_per_s": -0.3, "quadrupole_coupling_mm_per_s": 1.34, "Vzz_1e21_V_per_m2": 17.3, "asymmetry": 0.85, "Vzz_axis": "at 21° to its shortest bond (to O)", "contact_hyperfine_field_T": null}}}, "structure": {"cell": {"a": 6.248, "c": 16.269}, "sites": [["Na", "9d", 0.5, 0, 0.5], ["Sc", "9e", 0.5, 0, 0], ["Ru", "3a", 0, 0, 0], ["O", "6c", 0, 0, 0.266], ["O", "18h", 0.1599, 0.8401, 0.0654]], "relaxed_in": "r²SCAN", "starting_structure": "a calculated one from the Alexandria database"}, "ground_state": {"method": "r²SCAN", "program": "dft", "energy_above_hull_meV_per_atom": 22, "magnetic_order": "antiferromagnetic"}, "notes_on_the_results": {"notes": ["At Ru the calculation gives a contact hyperfine field of size 38.0 T.", "By Löwdin's projections, Ru's d orbitals hold 6.24 electrons, and dxy + dx²−y² − (dxz + dyz)/2 − dz² is +0.62, with z along the axis of Vzz. These counts move charge from anions to cations, so they compare only between sites with like neighbours, and to about 0.03 electron. A positive imbalance makes Vzz more positive, but uneven p orbitals, which aren't counted, often outweigh it.", "The remaining notes are on the crystal's structure and ground state.", "In its magnetic order, a distortion strains the crystal by up to 0.4% and shifts atoms by up to 0.03 Å, which is averaged out in the structure that is given.", "Without a U, the gap in r²SCAN of a compound with moments on an open d shell can be several times too narrow.", "The ground state leaves out spin–orbit coupling, which is strong on Ru, and can change or remove the moments, and with them the order and any gap."]}, "run_times": {"this_property": ["r²SCAN single point with electric field gradients (30 atoms, 96 k-points, spin-polarised): 27 s on 16 vCPUs (Intel Xeon).", "r²SCAN single point (30 atoms, 96 k-points, spin-polarised): 22 s on 16 vCPUs (AMD EPYC).", "Together these used 13 vCPU-minutes."]}}